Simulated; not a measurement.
{"formula": "Ca3Zn9Al2", "space_group": "Immm", "property": "plasma frequency and Fermi velocity", "method": {"name": "r²SCAN", "program": "The DFT code and BoltzTraP2 26.3.1", "known_error": "In our tests on 28 metals, its plasma frequencies missed the measured ones by 13% in the median and were mostly too high, most of all in the magnets Fe and FeSn, at 1.7 and 2.6 times the measured."}, "notes": ["BoltzTraP2 interpolated the bands from 2349 irreducible k-points. The sums over the Fermi surface are at 300 K, without spin–orbit coupling. The plasma frequency is Drude's, unscreened. All electrons are taken to have one mean free path λ, which isn't calculated. Correlations that make electrons heavier are left out."], "structure": {"cell": {"a": 4.305, "b": 9.193, "c": 12.926}, "sites": [["Ca", "2a", 0, 0, 0], ["Ca", "4i", 0, 0, 0.2954], ["Zn", "2d", 0.5, 0, 0.5], ["Zn", "8l", 0, 0.2821, 0.1324], ["Zn", "8l", 0, 0.3587, 0.3355], ["Al", "4h", 0, 0.1935, 0.5]], "relaxed_in": "r²SCAN", "starting_structure": "a calculated one from the Alexandria database"}, "values": {"plasma_frequency_eV": 4.68, "rms_fermi_velocity_1e5_m_per_s": 6.41, "resistivity_times_mean_free_path_1e-16_ohm_m2": 15.3, "lowest_plasma_frequency_eV": 4.11, "highest_plasma_frequency_eV": 5.51, "resistivity_times_mean_free_path_along_best_axis_1e-16_ohm_m2": 11.6, "resistivity_times_mean_free_path_along_worst_axis_1e-16_ohm_m2": 19.4}, "ground_state": {"method": "r²SCAN", "program": "dft", "energy_above_hull_meV_per_atom": 18, "magnetic_order": "none"}, "notes_on_the_results": {"notes": ["The plasma frequency is 5.51 eV along a, 4.28 along b and 4.11 along c, with a root mean square of 4.68. On their own k-mesh, these sums have 0.37 states per eV and atom at the Fermi level.", "The resistivity times λ is 11.6 × 10⁻¹⁶ Ω m² along a, 17.3 along b and 19.4 along c, with a harmonic mean of 15.3."]}, "run_times": {"this_property": ["r²SCAN single point with band energies, 10 runs (14 atoms, 189 k-points): from 10 s (bands at 60 k-points) to 39 s (bands at 1,175 k-points) on 16 vCPUs (AMD EPYC), summing to 4.8 min.", "BoltzTraP2, band interpolation and Boltzmann transport, 5 runs (14 atoms, 7 bands): from 4 s (60 irreducible k-points) to 32 s (2,349 irreducible k-points) on 4 vCPUs (AMD EPYC), summing to 53 s.", "Together these used 81 vCPU-minutes."]}}